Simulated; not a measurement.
{"formula": "NaLi2SbCl8", "space_group": "P-1", "property": "spin–orbit splittings at the band edges", "method": {"name": "r²SCAN with spin–orbit coupling", "program": "dft", "known_error": "In our tests on 11 semiconductors with no atom heavier than tellurium, r²SCAN's split-off energies were typically 5% under the measured ones (in Carrier and Wei, arXiv:cond-mat/0403409), while its gaps are usually too narrow, and its spin splittings have had only one test against measurement (Sakano et al., arXiv:1205.3005)."}, "notes": ["The bands, and so the gap, were made self-consistent with spin–orbit coupling, with no atom moved.", "The crystal has an inversion, which with time reversal keeps every level twofold, so no band's spins are split.", "Coordinates of k are in the reciprocal axes of the conventional cell.", "The remaining notes are on the crystal's structure and ground state.", "The gap of a halide in r²SCAN+rVV10 is typically 25 to 35% too narrow, by our tests."], "caution": "The crystal's structure or ground state is in some doubt; see the notes after the results.", "structure": {"cell": {"a": 6.276, "b": 7.389, "c": 7.44, "alpha": 65.73, "beta": 90.03, "gamma": 73.6}, "sites": [["Na", "1a", 0, 0, 0], ["Li", "2i", 0.5127, 0.5057, 0.8019], ["Sb", "1g", 0, 0.5, 0.5], ["Cl", "2i", 0.2355, 0.7238, 0.4004], ["Cl", "2i", 0.2305, 0.3047, 0.817], ["Cl", "2i", 0.2377, 0.2777, 0.3749], ["Cl", "2i", 0.3022, 0.7551, 0.8929]], "relaxed_in": "r²SCAN+rVV10", "starting_structure": "a calculated one from the Alexandria database"}, "values": {"r²SCAN_gap_without_the_coupling_eV": 1.6, "r²SCAN_gap_with_the_coupling_eV": 1.6, "valence_top_at": "near k = (0.25, 0, −0.5)", "conduction_bottom_at": "Γ", "valence_spin_splitting_meV": 0, "valence_spin_splitting_coefficient_α_eV_Å": 0, "conduction_spin_splitting_meV": 0, "conduction_spin_splitting_coefficient_α_eV_Å": 0}, "ground_state": {"method": "r²SCAN+rVV10", "program": "dft", "energy_above_hull_meV_per_atom": 69, "magnetic_order": "none"}, "notes_on_the_results": {"notes": ["Without the coupling, neither edge is a threefold level that lies clear of the other bands, so no split-off energy is given.", "The remaining notes are on the crystal's structure and ground state.", "The crystal's relaxation moved far from the starting structure."]}, "run_times": {"this_property": ["r²SCAN single point (12 atoms, 36 k-points): 12 s on 4 vCPUs (Intel Xeon).", "r²SCAN single point (12 atoms, 150 k-points): 10 s on 16 vCPUs (Intel Xeon).", "r²SCAN single point with band energies (12 atoms, 36 k-points, bands at 140 k-points): 8 s on 16 vCPUs (Intel Xeon).", "r²SCAN single point with band energies, 2 runs (12 atoms, 36 k-points): 14 s (bands at 22 k-points) and 18 s (bands at 15 k-points) on 4 vCPUs (Intel Xeon).", "r²SCAN+SOC single point with band energies (12 atoms, 36 k-points, with a search for the band edges over many further k-points): 17 s on 16 vCPUs (Intel Xeon).", "Together these used 12 vCPU-minutes."]}}